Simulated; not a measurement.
{"formula": "CsRb4CuO2Se", "space_group": "P4/mmm", "property": "orbital make-up of the electronic states", "method": {"name": "r²SCAN+rVV10, with Löwdin's projections of the states", "program": "our DFT code", "known_error": "In our tests on 61 crystals, our DFT code and VASP agreed within 0.05 eV on a centre and 1 point on a share nine times in ten, but another choice of orbitals often changes a share by 10 to 60% of itself, and typically moves a centre by 0.1 eV, or by 0.3 for an early metal's d and 0.7 for a metal's p."}, "notes": ["Our DFT code projects the states on free atoms' orbitals, made orthogonal by Löwdin's method, and our own script averages over energy, so counts and shares are approximate.", "A shell's centre is the mean energy of the middle 80% of its filled states, over all its element's atoms, and its marks are the means around their 10% and 90% points. Its count includes its share of the bonds, so a formally empty shell has one too.", "What a shell has below the lowest energy that is counted, as in the 2s bands of N, O and F, is left out, so its count can be short.", "Energies are from the valence-band top, and states are counted down to −12 eV, or −17 for Cs 5p and Rb 4p. A shell may have gaps between its marks, so its centre is a mean and needn't be a level. Weight in a distant band can pull a mark far out, and the centre too.", "The shares of the highest filled and the lowest empty state are means over any states that are degenerate with them. Those within 0.3 eV can differ, since a flatter band nearby can outweigh that state.", "The empty d shell of Cs isn't projected on, so the other atoms' shares take in part of that weight.", "These states are calculated without spin–orbit coupling, which would split Cs 5p, Rb 4p and Se 4p.", "The remaining notes are on the crystal's structure and ground state.", "r²SCAN binds monovalent Cu in oxides too weakly against divalent Cu and the metal, by about 0.1 eV for each Cu atom in our test against measurement. So it makes Cu₂O unstable against CuO and Cu, though the real one is stable.", "r²SCAN+rVV10 puts Cu's and Ag's filled d levels too high, so such a compound's gap is typically 0.6 to 1.1 eV too narrow, and can close."], "caution": "Some of these results are doubtful; see the notes after them.", "structure": {"cell": {"a": 5.523, "c": 9.311}, "sites": [["Cs", "1a", 0, 0, 0], ["Rb", "4i", 0, 0.5, 0.2612], ["Cu", "1b", 0, 0, 0.5], ["O", "2g", 0, 0, 0.309], ["Se", "1c", 0.5, 0.5, 0]], "relaxed_in": "r²SCAN+rVV10", "starting_structure": "a calculated one from the Open Quantum Materials Database"}, "values": {"filled_shells": {"Cs 5p": {"electrons_per_atom": 5.9, "centre_eV": -9.31, "lower_mark_eV": -9.6, "upper_mark_eV": -9.2}, "Rb 4p": {"electrons_per_atom": 6.0, "centre_eV": -11.81, "lower_mark_eV": -12.1, "upper_mark_eV": -11.5}, "Cu 3d": {"electrons_per_atom": 9.5, "centre_eV": -1.88, "lower_mark_eV": -3.5, "upper_mark_eV": -0.2}, "O 2p": {"electrons_per_atom": 5.3, "centre_eV": -2.25, "lower_mark_eV": -4.0, "upper_mark_eV": -0.2}, "Se 4p": {"electrons_per_atom": 5.3, "centre_eV": -1.5, "lower_mark_eV": -1.7, "upper_mark_eV": -1.3}}, "shares_within_0.3_eV_of_the_valence_band_top_percent": {"O 2p": 52, "Cu 3d": 43, "the rest": 4}, "shares_within_0.3_eV_of_the_conduction_band_bottom_percent": {"O 2p": 7, "Cu 3d": 4, "Se 4p": 2, "the rest": 86}, "shares_of_the_highest_filled_state_percent": {"O 2p": 57, "Cu 3d": 40, "the rest": 3}, "shares_of_the_lowest_empty_state_percent": {"Cu 3d": 14, "O 2p": 6, "the rest": 80}}, "ground_state": {"method": "r²SCAN+rVV10", "program": "our DFT code", "energy_above_hull_meV_per_atom": 5, "magnetic_order": "none"}, "notes_on_the_results": {"notes": ["The highest energy at which Cs 5p holds most of the states is −9.14 eV, and the next band begins 4.65 eV above that. The highest energy at which Rb 4p holds most of the states is −11.39 eV, with no empty range between that and the next filled states.", "The rest of the states lies in shells that aren't named, such as most elements' outer s, or in no orbital, as between the atoms. At the conduction-band bottom it is so large that the named shells are a poor description. Most metals' empty p shells aren't projected on, so their neighbours' counts and shares take in part of that weight."]}, "run_times": {"this_property": ["Our DFT code, r²SCAN+rVV10 single point with density of states (9 atoms, 75 k-points, 600-point k-mesh for the density of states): 10 s on 16 vCPUs (AMD EPYC)."]}}